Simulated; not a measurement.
{"material": "amorphous Al₀.₈Ga₀.₂O₁.₅ on monolayer MoSe₂", "family": "amorphous insulators on monolayer channels", "design": {"channel": "MoSe2", "host": "Al", "guest": "Ga", "share": 0.2, "nitrogen": 0}, "what": "band alignment of amorphous Al₀.₈Ga₀.₂O₁.₅ and monolayer MoSe₂, as the mean of 13 stacks", "method": "A stack is periodic, with one perfect trigonal prismatic sheet of 12 formula units between the two faces of a film of the insulator. The film was melted and quenched alone by the learned potential PET-MAD, with every mass set to 25 u, and four hydrogens on each face, which extra anions balance (two H₂O in an oxide). Restraints kept it within 21 Å, the anions apart, and each hydrogen on an anion near its face. That potential, with D3's dispersion, laid the sheet on the film and set the stack's height. Then r²SCAN+rVV10 relaxed its atoms for up to about eight steps at Γ, and r²SCAN at one other k-point lined up the sheet and the film's middle by the potentials at their atoms. The insulator's edges are medians over 6 cells of the glass alone, which PET-MAD quenched and r²SCAN relaxed. They are from PBE0 with 1/ε∞ of exact exchange, in one snapshot of PET-MAD's zero-point and 300 K vibrations. The sheet is cut from the 2H crystal, as r²SCAN+rVV10 relaxes that. Its edges are the free sheet's in HSE06, each moved as spin–orbit coupling moves r²SCAN's. The code is our DFT code, but for the crystal, the spin–orbit shifts and the glass's ε∞, which are VASP's. VASP is version 6.6.1, in our patched build r9 for the channel, and our patched build r10 for the permittivity. Stacks and cells of the glass are tested by their structures, with limits of our own, and those that fail are left out of the means. A stack fails if its film flew apart in the melt, if its film is polarised, if it holds a molecule of N₂, or if it partly crystallised. A cell of the glass fails for either of the last two reasons, and also counts as partly crystallised if neighbouring cations' bond-order vectors q₆ overlap by over 0.5 on average. One with a bond between two anions is also run in r²SCAN on 2×2×2 k-points, and fails unless it has a gap of at least 0.5 eV there. Any that fail several tests are counted under only one. The method's own check against measurements was made without these tests. A film counts as polarised if its ions' formal charges, such as −2 for O, add up to a dipole of over 15 e Å, or if its potential varies by over 1 eV with depth. That potential is r²SCAN's at the atoms, less the bulk glass's, averaged over each of six layers 3 Å deep, and without the part that the two surfaces share in the median of this design's films. PET-MAD gives forces in two ways, as the gradient of its energy and by a quicker direct prediction, which needn't agree with it. The glass alone was quenched with the gradient. The stacks, and the glasses in the method's own check against measurements, were quenched with the direct forces. The optical permittivity is from r²SCAN in VASP.", "check_against_measurements": {"summary": "This method failed its check, against 20 barriers for holes by photoemission on MoS₂ and WS₂ of one or more layers. A change of insulator was 1.31 eV off (root mean square), where 0.5 was allowed and predicting no change gives 1.28. The values were 1.0 eV off, and the worst, one each of TiO₂ and ZnO, 2.5 eV. Three changes of channel on silica were 0.95 eV off, against 0.57. Six conduction edges by internal photoemission were from 0.4 eV too low to 1.4 eV too high. These figures are from before hydrogen was tethered to the anions in the melt. The channel's gap, which the barrier for electrons subtracts, is unchecked, as are the density, the permittivity and the bonds.", "properties": {}}, "caveats": ["A stack has a gap if r²SCAN gives it over 0.3 eV at its one k-point. The others are averaged in, and the mean is unsound if they are the majority.", "By our own rule, a cell is partly crystallised if its cations' strongest Bragg peak is over half a perfect crystal's. Glassy ones have 0.15 to 0.4 of it, and some lie between.", "The hybrid's gaps of these glasses can miss those of real films by about 2 eV either way. Silica's is 9.9 eV against a measured 8.9 (Afanas'ev and Stesmans, 2000).", "The quick quench leaves defects in some films, such as molecules of water, or silicon with under four anions."], "caution": "Some of these results are doubtful; see the notes after them.", "percent_of_stacks_with_a_gap": 100.0, "channel_gap_ev": 1.799, "values": {"electron_barrier_ev": 0.948, "hole_barrier_ev": 3.729, "insulator_gap_ev": 6.476, "density_g_cm3": 3.468, "optical_permittivity": 2.853}, "standard_errors_of_sampling": {"electron_barrier_ev": 0.165, "hole_barrier_ev": 0.155, "insulator_gap_ev": 0.104, "density_g_cm3": 0.068, "optical_permittivity": 0.041}, "standard_deviation_between_stacks_ev": 0.534, "with_the_glass_edges_from": {"r2scan": {"electron_barrier_ev": 0.136, "hole_barrier_ev": 1.857}, "hse06": {"electron_barrier_ev": 0.402, "hole_barrier_ev": 2.703}, "dielectric_dependent_pbe0_at_rest": {"electron_barrier_ev": 1.078, "hole_barrier_ev": 3.856}}, "tests_of_the_structures": {"stacks": {"calculated": 16, "passed": 13, "polarised": 3}, "cells_of_the_glass": {"calculated": 6, "passed": 6}}, "estimate_for_four_sheets": {"how": "No such stack was calculated. Four free sheets' edges are placed by the potentials at their outermost sheet's atoms, in the monolayer's line-up. They are from a 6×6 k-mesh, which can widen the gap by about 0.1 eV.", "electron_barrier_ev": 0.987, "hole_barrier_ev": 3.95, "channel_gap_ev": 1.539}, "definitions": "The barrier for holes is the channel's valence edge less the insulator's, and that for electrons is the insulator's conduction edge less the channel's. By our own rule, the glass's valence edge passes over one filled level for every 20 anions, which in oxides usually puts it 0.2 to 0.7 eV under the highest, and with nitrogen can put it further. Its conduction edge passes over up to as many empty levels that are spread over fewer than ten atoms.", "notes_on_the_results": {"caveats": ["The barriers rest on the dipoles of the film's faces, which the potential and the assumed amount of hydrogen set, and the standard errors leave that out. The potential feels no long-range field, and nothing keeps a film unpolarised. So a stack's barriers are for the film's middle, between faces whose own can differ by up to 1 eV in the stacks that count. An insulator that is grown on a sheet may meet it quite differently, and its screening of the sheet's gap isn't included."]}, "run_times": ["r²SCAN and HSE06 on the channel in our DFT code, 2 runs (3 to 12 atoms): 10 to 58 s each on 16 vCPUs (AMD EPYC).", "melt and quench of the film with PET-MAD, 16 runs (162 atoms): 1,390 to 3,641 s each on 4 vCPUs (AMD EPYC, Intel Xeon).", "relaxation of the sheet on the film with PET-MAD and D3, 16 runs (198 atoms): 428 to 922 s each on 4 vCPUs (AMD EPYC, Intel Xeon).", "r²SCAN+rVV10 relaxation of the stack in our DFT code, 16 runs (198 atoms): 62 to 133 s each on 16 vCPUs (AMD EPYC).", "melt, quench and vibrations of the glass with PET-MAD, on its energy's gradient, 6 runs (125 atoms): 4,374 to 4,922 s each on 4 vCPUs (AMD EPYC).", "r²SCAN relaxation of the glass in our DFT code, 6 runs (125 atoms): 120 to 239 s each on 16 vCPUs (AMD EPYC, Intel Xeon).", "levels of the glass in our DFT code, once with HSE06 and twice with dielectric-dependent PBE0, 6 runs (125 atoms): 197 to 391 s each on 16 vCPUs (AMD EPYC, Intel Xeon)."]}